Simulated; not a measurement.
{"formula": "MgRhZn", "space_group": "Imma", "property": "plasma frequency and Fermi velocity", "method": {"name": "r²SCAN", "program": "The DFT code and BoltzTraP2 26.3.1", "known_error": "In our tests on 28 metals, its plasma frequencies missed the measured ones by 13% in the median and were mostly too high, most of all in the magnets Fe and FeSn, at 1.7 and 2.6 times the measured."}, "notes": ["BoltzTraP2 interpolated the bands from 911 irreducible k-points. The sums over the Fermi surface are at 300 K, without spin–orbit coupling. The plasma frequency is Drude's, unscreened. All electrons are taken to have one mean free path λ, which isn't calculated. Correlations that make electrons heavier are left out."], "values": {"plasma_frequency_eV": 5.39, "rms_fermi_velocity_1e5_m_per_s": 6.86, "resistivity_times_mean_free_path_1e-16_ohm_m2": 12.3, "lowest_plasma_frequency_eV": 3.64, "highest_plasma_frequency_eV": 6.3, "resistivity_times_mean_free_path_along_best_axis_1e-16_ohm_m2": 9.32, "resistivity_times_mean_free_path_along_worst_axis_1e-16_ohm_m2": 23.5}, "structure": {"cell": {"a": 4.911, "b": 5.626, "c": 6.772}, "sites": [["Mg", "4e", 0, 0.25, 0.6362], ["Rh", "4a", 0, 0, 0], ["Zn", "4c", 0.25, 0.25, 0.25]], "relaxed_in": "r²SCAN", "starting_structure": "a calculated one from the Alexandria database"}, "ground_state": {"method": "r²SCAN", "program": "dft", "energy_above_hull_meV_per_atom": 8, "magnetic_order": "none"}, "notes_on_the_results": {"notes": ["The plasma frequency is 6.30 eV along c, 5.84 along a and 3.64 along b, with a root mean square of 5.39. On their own k-mesh, these sums have 0.37 states per eV and atom at the Fermi level.", "The resistivity times λ is 9.32 × 10⁻¹⁶ Ω m² along c, 10.6 along a and 23.5 along b, with a harmonic mean of 12.3."]}, "run_times": {"this_property": ["r²SCAN single point with band energies, 3 runs (6 atoms, 8×8×8 k-mesh): from 18 s to 20 s (both of those: bands at 320 k-points) on 4 vCPUs (AMD EPYC), summing to 58 s.", "r²SCAN single point with band energies, 2 runs (6 atoms, 8×8×8 k-mesh): 7 s (bands at 390 k-points) and 8 s (bands at 911 k-points) on 16 vCPUs.", "BoltzTraP2, band interpolation and Boltzmann transport, 3 runs (6 atoms, 5 bands): from 11 s (136 irreducible k-points) to 12 s (911 irreducible k-points) on 4 vCPUs, summing to 34 s.", "Together these used 10 vCPU-minutes."]}}